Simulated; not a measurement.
{"formula": "Li2ZnGe", "space_group": "F-43m", "property": "relaxed structure and ground state", "method": {"name": "r²SCAN", "program": "ABINIT 10.8.3", "in_general": "The crystal is relaxed with density functional theory in ABINIT, a plane-wave PAW code, using r²SCAN, a meta-GGA functional, with spin. DFT starts from a learned potential's guess (PET-MAD or PET-OMat) where that lies near the starting structure, and from the starting structure too where the guess goes far. A few collinear magnetic orders are tried wherever a moment survives, and the relaxation keeps the starting symmetry unless such an order lowers it. All this is at 0 K, for perfectly ordered crystals, without zero-point energy, spin–orbit coupling, a Hubbard U or long-range dispersion forces. ABINIT's PAW files are the JTH set, which was made with PBE."}, "structure": {"cell": {"a": 6.1}, "sites": [["Li", "4a", 0, 0, 0], ["Li", "4c", 0.25, 0.25, 0.25], ["Zn", "4b", 0.5, 0.5, 0.5], ["Ge", "4d", 0.75, 0.75, 0.75]], "relaxed_in": "r²SCAN", "starting_structure": "a measured one from the Crystallography Open Database", "before_relaxation": {"space_group": "F-43m", "cell": {"a": 6.114}, "sites": [["Li", "4a", 0, 0, 0], ["Li", "4c", 0.25, 0.25, 0.25], ["Zn", "4b", 0.5, 0.5, 0.5], ["Ge", "4d", 0.75, 0.75, 0.75]]}}, "values": {"volume_Å3_per_atom": 14.19, "density_g_per_cm3": 4.44, "formation_energy_eV_per_atom": -0.361, "band_gap_eV": 0.3, "least_direct_gap_eV": 0.95, "magnetic_order": "none"}, "measured": ["Measured at an unlisted temperature: a = 6.114 Å (Solid State Sciences 8, 208, 2006; COD 1528672). The relaxed volume is 0.7% smaller."], "notes_on_the_results": {"notes": ["Relaxed Li₂ZnGe: space group F-43m, 4 atoms in the primitive cell, 14.19 Å³ per atom, 4.44 g/cm³", "Neighbours: Li1 has 4 Li at 2.64 Å, 4 Ge at 2.64 Å and 6 Zn at 3.05 Å. Li2 has 4 Zn at 2.64 Å, 4 Li at 2.64 Å and 6 Ge at 3.05 Å. Zn has 10 Li (4 at 2.64 and 6 at 3.05 Å) and 4 Ge at 2.64 Å. Ge has 10 Li (4 at 2.64 and 6 at 3.05 Å) and 4 Zn at 2.64 Å.", "Formation energy: −0.361 eV per atom, from bcc Li (space group Im-3m), hcp Zn (space group P6_3/mmc) and Ge (space group Fd-3m).", "Magnetism: no moments survive from a start with parallel spins.", "Band gap (r²SCAN): 0.30 eV, indirect, from Γ to X. The least direct gap is 0.95 eV, at Γ."]}, "run_times": {"this_calculation": ["ABINIT, r²SCAN single point, 3 runs (4 atoms): from 36 s (7×7×7 k-mesh) to 61 s (5×5×5 k-mesh, spin-polarised, light settings) on 16 vCPUs (AMD EPYC), summing to 2.2 min.", "The learned potential PET-OMat, finite-difference Hessian to precondition DFT's relaxation (4 atoms): 9 s on 4 vCPUs (Intel Xeon).", "ABINIT, r²SCAN relaxation (4 atoms, 6×6×6 k-mesh, 3 steps): 89 s on 16 vCPUs (AMD EPYC).", "ABINIT, r²SCAN single point with band energies (4 atoms, 7×7×7 k-mesh, bands at 96 k-points): 56 s on 16 vCPUs (AMD EPYC).", "Together these used 75 vCPU-minutes."]}}